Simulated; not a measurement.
{"formula": "Tl3TaS4", "space_group": "I-43m", "property": "relaxed structure and ground state", "method": {"name": "PBE", "program": "VASP 6.6.1", "in_general": "The crystal is relaxed with density functional theory in VASP, a plane-wave PAW code, using PBE, a GGA functional, with spin. DFT starts from a learned potential's guess (PET-MAD or PET-OMat) where that lies near the starting structure, and from the starting structure too where the guess goes far. A few collinear magnetic orders are tried wherever a moment survives, and the relaxation keeps the starting symmetry unless such an order lowers it. All this is at 0 K, for perfectly ordered crystals, without zero-point energy, spin–orbit coupling, a Hubbard U or long-range dispersion forces. VASP gives the energies, forces and stresses, and our own optimiser moves the atoms and the cell, with the stress corrected for the finite cutoff.", "caveats": ["Spin–orbit coupling, which is left out, may narrow this gap. In our tests on 202 insulators with thallium, pooled over methods from PBE and r²SCAN to hybrids and G₀W₀, it took 0.15 eV off the gap in the median, and up to 1.0."]}, "values": {"volume_Å3_per_atom": 30.16, "density_g_per_cm3": 6.35, "formation_energy_eV_per_atom": -0.693, "band_gap_eV": 2.54, "least_direct_gap_eV": 2.61, "magnetic_order": "none"}, "structure": {"cell": {"a": 7.843}, "sites": [["Tl", "6b", 0, 0.5, 0.5], ["Ta", "2a", 0, 0, 0], ["S", "8c", 0.1686, 0.1686, 0.1686]], "relaxed_in": "PBE", "starting_structure": "a measured one from the Crystallography Open Database", "before_relaxation": {"space_group": "I-43m", "cell": {"a": 7.67}, "sites": [["Tl", "6b", 0, 0.5, 0.5], ["Ta", "2a", 0, 0, 0], ["S", "8c", 0.18, 0.18, 0.18]]}}, "measured": ["Measured at an unlisted temperature: a = 7.670 Å (Crevecoeur, Acta Crystallographica 17, 757, 1964; COD 2310548). The relaxed volume is 6.9% larger. In the measured cell, the relaxed fractional coordinates put every atom within 0.16 Å of its measured place. One Ta atom's 4 nearest S in the measured crystal lie at a mean of 2.39 Å, and in the relaxed one the same atoms lie at a mean of 2.29 Å. Either the calculation or the measurement may be at fault, since published coordinates are often much less sure than the cell."], "notes_on_the_results": {"notes": ["Relaxed Tl₃TaS₄: space group I-43m, 8 atoms in the primitive cell, 30.16 Å³ per atom, 6.35 g/cm³", "Neighbours: Tl has 4 S at 3.20 Å [TlS₄, with angles of 71 and 131°]. Ta has 4 S at 2.29 Å [TaS₄ tetrahedron]. S has 1 Ta at 2.29 Å and 3 Tl at 3.20 Å. The shortest Tl–Tl distance is 3.92 Å and Tl–Ta 3.92 Å.", "Formation energy: −0.693 eV per atom, from hcp Tl (space group P6_3/mmc), bcc Ta (space group Im-3m) and orthorhombic S₈ (space group Fddd).", "Magnetism: no moments survive from a start with parallel spins.", "Band gap (PBE): 2.54 eV, indirect, from N to H. The least direct gap is 2.61 eV, at H. Spin–orbit coupling, which is left out, may narrow this gap. In our tests on 202 insulators with thallium, pooled over methods from PBE and r²SCAN to hybrids and G₀W₀, it took 0.15 eV off the gap in the median, and up to 1.0."]}, "run_times": {"this_calculation": ["VASP, PBE single point (8 atoms, 3×3×3 k-mesh, spin-polarised, light settings): 31 s on 16 vCPUs (AMD EPYC).", "The learned potential PET-OMat, finite-difference Hessian to precondition DFT's relaxation, 2 runs (8 atoms): 9 to 13 s each on 4 vCPUs (AMD EPYC).", "VASP, PBE relaxation, 2 runs (8 atoms): 30 s (3×3×3 k-mesh, 4 steps) and 85 s (5×5×5 k-mesh, 3 steps) on 16 vCPUs.", "VASP, PBE single point with band energies (8 atoms, 32 k-points, bands at 29 k-points): 82 s on 16 vCPUs (AMD EPYC).", "Together these used 62 vCPU-minutes."]}}